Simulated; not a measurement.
{"formula": "Mg3Au4Al", "space_group": "P4/mmm", "property": "orbital make-up of the electronic states", "method": {"name": "r²SCAN, with Löwdin's projections of the states", "program": "our DFT code", "known_error": "In our tests on 61 crystals, our DFT code and VASP agreed within 0.05 eV on a centre and 1 point on a share nine times in ten, but another choice of orbitals often changes a share by 10 to 60% of itself, and typically moves a centre by 0.1 eV, or by 0.3 for an early metal's d and 0.7 for a metal's p."}, "notes": ["Our DFT code projects the states on free atoms' orbitals, made orthogonal by Löwdin's method, and our own script averages over energy, so counts and shares are approximate.", "A shell's centre is the mean energy of the middle 80% of its filled states, over all its element's atoms, and its marks are the means around their 10% and 90% points. Its count includes its share of the bonds, so a formally empty shell has one too.", "Energies are from the Fermi level, and states are counted down to −12 eV, or −17 for Al 3p. A shell may have gaps between its marks, so its centre is a mean and needn't be a level. Weight in a distant band can pull a mark far out, and the centre too.", "Densities of states are of both spins, and are converged to about 5%, except beside narrow peaks and in dips. Those at the Fermi level are averaged over about 0.1 eV, so beside a steep edge they take in its tail.", "These states are calculated without spin–orbit coupling, which would split Au 5d."], "caution": "Some of these results are doubtful; see the notes after them.", "values": {"filled_shells": {"Au 5d": {"electrons_per_atom": 9.8, "centre_eV": -5.31, "lower_mark_eV": -6.5, "upper_mark_eV": -4.0}, "Al 3p": {"electrons_per_atom": 2.9, "centre_eV": -4.14, "lower_mark_eV": -7.6, "upper_mark_eV": -0.7}}, "states_at_the_fermi_level_per_eV_per_atom": 0.26, "mean_states_per_eV_per_atom_in_ranges_from_the_fermi_level": {"−1.5 to 0 eV": 0.27, "−0.3 to 0 eV": 0.26, "0 to 0.3 eV": 0.25, "0 to 1.5 eV": 0.25}, "shares_at_the_fermi_level_percent": {"Al 3p": 19, "Au 5d": 11, "the rest": 70}, "states_at_the_fermi_level_per_eV_per_atom_of_its_element": {"Au 5d": 0.056, "Al 3p": 0.4}}, "structure": {"cell": {"a": 4.542, "c": 6.623}, "sites": [["Mg", "1a", 0, 0, 0], ["Mg", "1b", 0, 0, 0.5], ["Mg", "1c", 0.5, 0.5, 0], ["Au", "4i", 0, 0.5, 0.2606], ["Al", "1d", 0.5, 0.5, 0.5]], "relaxed_in": "r²SCAN", "starting_structure": "a calculated one from the Alexandria database"}, "ground_state": {"method": "r²SCAN", "program": "our DFT code", "energy_above_hull_meV_per_atom": 17, "magnetic_order": "none"}, "notes_on_the_results": {"notes": ["Within 1.5 eV of the Fermi level the density of states, per eV and atom and averaged over about 0.1 eV, is highest (0.29) at the lower end of that range. Within 1.5 eV of the Fermi level it is lowest (0.23) at +1.00 eV.", "The rest of the states lies in shells that aren't named, such as most elements' outer s, or in no orbital, as between the atoms. At the Fermi level it is so large that the named shells are a poor description. Most metals' empty p shells aren't projected on, so their neighbours' counts and shares take in part of that weight."]}, "run_times": {"this_property": ["Our DFT code, r²SCAN single point with density of states (8 atoms, 384 k-points, 2,250-point k-mesh for the density of states): 12 s on 16 vCPUs (AMD EPYC)."]}}